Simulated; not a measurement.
{"step": "AlHCl2* → AlHCl* + Cl*", "face": "D0₂₃-ZrAl₃(110)", "about": "Part of a network of reactions for the thermal atomic layer deposition of ZrAl3 on itself. The slab was cut from the crystal at rev-vdW-DF2's lattice (a = 4.007, c = 17.296 Å), and is 8.6 Å thick, with its lowest 57% of atoms held and Al outermost. In rev-vdW-DF2 it had the lowest surface energy of 26 endings of 5 low-index faces that aren't polar, each in its smallest cell, at chemical potentials midway between those of the film's equilibria with its two neighbouring solids. In rev-vdW-DF2's tests of this slab with Cl, CO and an adatom, a finer k-mesh than the energies' moved an energy of adsorption by up to 0.03 eV (1.9%), a wider cell (where the site was the same) by 0.01 eV (0.7%), and more held layers by 0.05 eV (3.6%), where the percentages are of those energies' mean size. The film is taken to be this form of the crystal, though it may grow in another, or be amorphous.", "method": "Plane-wave PAW DFT in our DFT code. rev-vdW-DF2 made the structures and vibrations, from starts that learned potentials proposed, and r²SCAN+rVV10, optB88-vdW and RPBE are single points on those structures. optB88-vdW is close kin to rev-vdW-DF2, so their agreement shows little, and RPBE has no dispersion, so it binds large fragments too weakly. A star marks what is adsorbed. Each fragment is alone in its cell on a clean face, where a film that grows is crowded and rough. Energies are electronic, with no zero-point energy unless they say so. The slab is Al66Zr18, with its lowest 48 atoms held, in a cell of 1.47 nm² by 25 Å, with a dipole correction. Its k-mesh is 2×2 shifted for structures and 3×3 shifted for energies, which are extrapolated from a Gaussian smearing of 0.2 eV. Each energy had a search for lower electronic states. rev-vdW-DF2's also tested for a magnet, and the other methods have spin only where it found one. Wavenumbers are with the slab held still, so by the reduced mass the stretch of a bond to one of its atoms is too low, by up to about half where that atom is much the lighter. Reactants and products are each at their lowest found, and apart, from runs that aren't among those timed here. Free molecules and solids were relaxed in rev-vdW-DF2 too, in cells and meshes of their own, and each method has one cutoff for them and the slab. Atoms count as bonded within 1.22 times the sum of their covalent radii plus 0.1 Å, and hollows of different stacking aren't told apart.", "search": "The learned potential PET-MAD began 18 scans and 40 guesses with the bonds half made, and refined the lowest, which it also tried at 24 other places. Another learned potential climbed from 32 copies of the lowest tops. DFT tried 3 of the lowest paths, and a lower one may exist. Moves between sites and conformers are taken to be faster than the step. One calculator jumped between all these structures, which is the likely cause of any warning on its trajectory's energy.", "known_errors": ["Against 15 barriers of small molecules on Ru, Rh, Ir and NiAl, derived from measurements (three are those of functionals that match molecular beams, one of them RPBE), the mean absolute error was 0.41 eV (46% of the mean size) in rev-vdW-DF2, 0.50 (55%) in r²SCAN+rVV10, 0.35 (39%) in optB88-vdW and 0.16 (18%) in RPBE. On average rev-vdW-DF2 put the 7 from the gas 0.56 eV (77%) too low, the 5 splittings on the surface 0.29 eV (31%) too low and the 3 recombinations 0.28 eV (22%) too high. In rev-vdW-DF2, 29 differences between them of over 0.2 eV (0.87 on average) were 58% off, and 86% had the right sign. So rev-vdW-DF2 missed our pass mark (0.2 eV and 25%, with differences under 50% off and 85% right in sign). RPBE met it. Trends between faces are barely tested. No measured case had a halogen, a precursor or a large ligand, or was on Mo or a silicide.", "In all 26 whole reactions that were checked against tabulated enthalpies (of metal halides, carbonyls and RuO₄), all four methods put the way from the gaseous precursor to the film too far uphill, by a mean 1.6 to 1.9 eV a molecule (47% to 57% of the mean size). Their spread doesn't show this error, and how it's shared among the steps is unknown.", "A random 162 steps were searched again on PET-MAD alone, about three times as hard and from another seed. In rev-vdW-DF2 its top was over 0.1 eV lower (about 14% of a typical barrier) in 24, and that much higher in 11. Only 10 of the lower ones were converged saddles that lead to the products, and those were at most 0.5 eV lower.", "As a test of the program alone, VASP made r²SCAN+rVV10 single points on the same structures for 1099 steps of smaller fragments without spin. Its barriers differed from our DFT code's by a mean 0.004 eV (0.6% of their mean size), and by at most 0.03."], "outcome": "The top is a saddle that was converged on DFT's forces, with a negative curvature along its mode. DFT relaxations from its two sides gave the structures before and after it. Those could stop at 0.05 eV/Å, so either may be a shelf and no true minimum.", "top_above_the_reactants_eV": {"rev-vdW-DF2": 0.29, "r²SCAN+rVV10": 0.33, "optB88-vdW": 0.28, "RPBE": 0.25, "range": "0.08 eV, 28% of their mean size (0.05 eV without RPBE)"}, "top_above_the_free_molecule_eV": {"rev-vdW-DF2": -1.87, "r²SCAN+rVV10": -2.01, "optB88-vdW": -1.83, "RPBE": -1.24, "range": "0.77 eV, 44% of their mean size (0.18 eV without RPBE)", "signs": "agree"}, "reaction_energy_eV": {"rev-vdW-DF2": 0.13, "r²SCAN+rVV10": 0.17, "optB88-vdW": 0.14, "RPBE": 0.04, "range": "0.13 eV, 108% of their mean size (0.04 eV without RPBE)", "signs": "agree"}, "rates": {"about": "By transition-state theory, at kT/h over the highest in free energy of the top and the two sides, with no tunnelling, diffusion or count of equivalent paths. Where two fragments meet, a constant is per site, and is to be multiplied by both coverages. The adsorbate's atoms vibrate harmonically on a rigid slab, with imaginary modes and those under 50 cm⁻¹ raised to that, which understates the entropy of what is loosely bound.", "°C": [200, 300, 400], "forward": {"rev-vdW-DF2_zero_point_change_to_the_top_eV": -0.01, "rev-vdW-DF2_prefactor_over_the_top_at_300_°C_per_s": "5.1e+12", "log10_rate_constant_per_s": {"rev-vdW-DF2": [9.8, 10.3, 10.7], "r²SCAN+rVV10": [9.3, 9.9, 10.3], "optB88-vdW": [9.8, 10.4, 10.7], "RPBE": [10.2, 10.6, 11.0], "range": [0.9, 0.7, 0.7], "range_without_RPBE": [0.5, 0.5, 0.4]}}, "backward": {"rev-vdW-DF2_zero_point_change_to_the_top_eV": 0.0, "rev-vdW-DF2_prefactor_over_the_top_at_300_°C_per_s": "2.8e+12", "log10_rate_constant_per_s": {"rev-vdW-DF2": [10.8, 11.1, 11.3], "r²SCAN+rVV10": [10.7, 11.0, 11.3], "optB88-vdW": [11.0, 11.2, 11.4], "RPBE": [10.3, 10.7, 10.9], "range": [0.7, 0.5, 0.5], "range_without_RPBE": [0.3, 0.2, 0.1]}}, "from_the_gas": {"about": "Of an ideal gas that is trapped at every collision, and then either leaves or takes this step, on 15 sites a nm².", "collisions_per_site_and_s_at_10_Pa": [8100.0, 7400.0, 6800.0], "log10_chance_per_collision": {"rev-vdW-DF2": [0.0, 0.0, 0.0], "r²SCAN+rVV10": [0.0, 0.0, 0.0], "optB88-vdW": [0.0, 0.0, 0.0], "RPBE": [0.0, 0.0, 0.0], "range": [0.0, 0.0, 0.0], "range_without_RPBE": [0.0, 0.0, 0.0]}}}, "in_rev-vdW-DF2": {"apart": {"AlHCl2*": "Al to 3 Al and 1 Zr; Cl to 1 Al (×2); H to 1 Al", "AlHCl*": "Al to 3 Al and 1 Zr; H to 1 Al", "Cl*": "Cl to 2 Al"}, "along_the_path": {"before": {"eV_against_the_top_on_the_structures_mesh": -0.26, "parting_Al1–Cl3_Å": 2.26, "bonded": "Al to 3 Al and 1 Zr; Cl to 1 Al (×2); H to 1 Al"}, "top": {"eV_against_the_top_on_the_structures_mesh": 0.0, "parting_Al1–Cl3_Å": 2.94, "bonded": "Al to 3 Al and 1 Zr; Cl to 1 Al; H to 1 Al"}, "after": {"eV_against_the_top_on_the_structures_mesh": -0.15, "parting_Al1–Cl3_Å": 3.67, "bonded": "Al to 3 Al and 1 Zr; Cl to 2 Al; H to 1 Al"}}, "at_the_top": {"bonds_to_the_slab_Å": {"Al1–Al(s)": [2.66, 2.89, 3.0], "Al1–Zr(s)": [2.76], "Cl3–Al(s)": [2.28], "H4–Al(s)": [1.77]}, "own_bonds_Å": {"Al1–Cl2": 2.13, "Al1–H4": 1.77}, "bader_charge_e": -1.39, "bader_charges_e": {"Al1": 1.1, "Cl2": -0.81, "Cl3": -0.83, "H4": -0.85}, "work_function_eV": {"clean": 4.21, "with_it": 4.72}, "d_band_centre_of_the_bonded_atoms_when_clean_eV": 1.24, "largest_move_of_a_slab_atom_Å": 0.18, "wavenumbers_cm-1": "87i 52 57 72 114 175 227 251 497 539 1144 1241", "structure_Å": "Al1 0.00 0.00 1.22; Cl2 -0.72 -0.85 3.04; Cl3 2.81 -0.01 2.09; H4 -0.16 1.74 1.51; Zr(s) 0.04 -0.48 -1.50; Al(s) 2.46 -0.97 0.05; Al(s) -2.57 0.07 -0.33; Al(s) -0.52 2.22 -0.16"}}, "notes": ["No barrier was sought between the gas and its adsorbed state."], "run_times": ["a search for a fragment's poses with the learned potential PET-MAD (88 atoms): 383 s on 16 vCPUs (AMD EPYC).", "a search for a step's saddles with the learned potential PET-MAD (88 atoms): 329 s on 16 vCPUs (AMD EPYC).", "rev-vdW-DF2 search for a saddle and its ends in our DFT code, with the learned potential PET-MAD choosing the steps (88 atoms): 1,022 s on 16 vCPUs (Intel Xeon).", "rev-vdW-DF2 relaxation of a slab in our DFT code (84 atoms): 34 s on 16 vCPUs (Intel Xeon).", "rev-vdW-DF2 single point on a slab in our DFT code, with a search for lower electronic states, 3 runs (84 to 88 atoms): 63 to 416 s each on 16 vCPUs (AMD EPYC, Intel Xeon).", "r²SCAN+rVV10 single point on a slab in our DFT code, with a search for lower electronic states, 2 runs (84 to 88 atoms): 99 to 163 s each on 16 vCPUs (AMD EPYC).", "optB88-vdW single point on a slab in our DFT code, with a search for lower electronic states, 2 runs (84 to 88 atoms): 56 to 66 s each on 16 vCPUs (AMD EPYC, Intel Xeon).", "RPBE single point on a slab in our DFT code, with a search for lower electronic states, 2 runs (84 to 88 atoms): 20 to 31 s each on 16 vCPUs (AMD EPYC).", "searches for saddles and their ends with a learned potential, and not DFT (88 atoms): 20 s on one shared H100.", "rev-vdW-DF2 force constants of an adsorbate by finite differences in our DFT code (88 atoms): 225 s on 16 vCPUs (AMD EPYC)."]}